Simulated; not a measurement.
{"formula": "CoNi5Al6", "space_group": "Cmmm", "property": "magnetic moments under pressure", "method": {"name": "r²SCAN, from cells of slightly less and more volume with the shape and atoms relaxed, at 0 K", "program": "dft", "known_error": "In our tests of r²SCAN on three strongly magnetic metals, the net moment's fall with pressure was within 12% of the measured one in two of them, but three times too small in YFe₂, and in 29 crystals whose d ln m/d ln V was 1 or more, another meta-GGA found no magnetic order in half, and typically differed by a factor of two in the rest."}, "notes": ["The remaining notes are on the crystal's structure and ground state.", "r²SCAN puts the magnetic metals Cr, Fe and Co too low in energy beside many of their compounds, so one that has been made can seem unstable, most of all where that element is among its competing phases.", "r²SCAN can give a metal moments that are too large, or that the real one lacks, and can choose the wrong order."], "values": {"log_moment_slope_with_log_volume": 1.25, "hydrostatic_bulk_modulus_GPa": 174}, "structure": {"cell": {"a": 4.051, "b": 12.144, "c": 5.728}, "sites": [["Co", "2a", 0, 0, 0], ["Ni", "2d", 0, 0, 0.5], ["Ni", "4i", 0, 0.3329, 0], ["Ni", "4j", 0, 0.3321, 0.5], ["Al", "4l", 0, 0.5, 0.2498], ["Al", "8n", 0, 0.1662, 0.2498]], "relaxed_in": "r²SCAN", "starting_structure": "a calculated one from the Alexandria database"}, "ground_state": {"method": "r²SCAN", "program": "dft", "energy_above_hull_meV_per_atom": 4, "magnetic_order": "antiferromagnetic"}, "notes_on_the_results": {"notes": ["With 2% less and more volume (steps of 0.02 in ln V), and the shape and atoms relaxed, in the same magnetic order, the pressure changes by +3.62 and −3.32 GPa, which is a bulk modulus of 174 GPa. Each 1% of volume changes a by 0.33%, b by 0.32% and c by 0.35%.", "The integral of the spin density's size, which is 0.18 μB per atom, changes by −2.58% when squeezed and by +2.41% when stretched, so d ln m/d ln V is 1.25."]}, "run_times": {"this_property": ["r²SCAN relaxation in a fixed cell, 8 runs (24 atoms, 324 k-points, spin-polarised): from 54 s (2 steps) to 89 s (3 steps) on 16 vCPUs, summing to 8.7 min."]}}